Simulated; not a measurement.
{"material": "amorphous SiO₂/largely crystalline HfO₂ with an oxide layer of V, at 10.9×10¹⁴ cations/cm²", "family": "thinner and thicker dipole layers between amorphous silica and largely crystalline hafnia", "design": {"dopant": "V", "codopant": null, "share": 50, "cations": 12}, "added_cations_1e14_per_cm2": {"V": 10.88}, "method": "Learned potentials made this structure. NEP89 quenched the two films, and PET-MAD relaxed them, and then, with every mass set to 25 u, melted the middle of the stack at 5000 K, held it at 3200 K for 4.5 ps, cooled it to 1400 K in 9 ps and then to 100 K, and relaxed it. r²SCAN at 500 eV (PAW, Γ point, dipole correction) then relaxed it for up to 12 steps, towards 0.12 eV/Å. Atoms tagged 0 stayed where the potentials put them, and those tagged 2 moved as one body. The undoped stacks' and crystalline oxides' values were calculated beforehand in the DFT code, with the same PAW files. A threshold shift is the vacuum step of a blank, which is the same stack with a layer of HfO₂, less this stack's. Each film's order is measured by the strongest Bragg peak of its outermost 12 cations, which is 1 in a perfect crystal. With only that many atoms, even a glass has a sizeable peak by chance. They are mostly atoms that are held during the melt, so either film can be less ordered nearer the layer. A cell counts only if a chain of bonds to oxygen joins the silica to the hafnia. By our own rule, a bond is within 1.25 times the sum of two covalent radii, or 3.1 Å for Ag, Cd, Hg, Tl, Pb, Bi and Po. This test wasn't applied to the blank's cells, or to those of the check against measurements. The blank's layer has as many cations as this one. What HSE06 adds to the blank is taken from a blank with eight.", "check_against_measurements": "At this dose the method failed its check. With La, Al and Y, mean shifts from the blank were 0.37 V off, where predicting no shift gives 0.29, though the three came out in the measured order. From the stack with no layer, which wasn't the check's zero, they were 0.20 V off. The measured values were interpolated or scaled from other doses, and the other elements and quantities are unchecked at this one. No measured shift was compared for V.", "limits": "There is no silicon channel, gate metal or fixed charge, and the layer was put at the interface by hand. The potentials have no explicit long-range electrostatics. PET-MAD's energies favour large dipoles more than r²SCAN's do, so it probably exaggerates differences between layers. The slab's free faces can set its gap. The melt's height is fixed by an assumed volume for each oxide, which the added thickness mostly repeats.", "zero_of_the_shifts": "The blank only adds HfO₂ to HfO₂, which should shift nothing, yet its vacuum step lies 0.41 ± 0.05 V from that of the stack with no layer, for an unknown cause. So the zero of these shifts is unsure by about that much, and those from the blank were mostly more negative than the measured ones.", "threshold_shift_of_all_cells_V": {"mean": -0.652, "standard_error": 0.079, "cells": 111, "mean_from_the_stack_with_no_layer": -0.259}, "left_out_of_the_mean_because": "the gap was under 0.2 eV", "r2SCAN": {"vacuum_step_hafnia_less_silica_eV": -3.441, "slab_gap_eV": 0.042, "highest_filled_state_shares": {"O": 0.95, "Si": 0.03, "Hf": 0.0, "V": 0.02}, "lowest_empty_state_shares": {"O": 0.21, "Si": 0.0, "Hf": 0.03, "V": 0.76}, "threshold_shift_V": 1.665, "largest_force_left_eV_per_angstrom": 1.115, "dopants": {"V": {"effective_coordination_number": 3.69, "oxygen_bond_angstrom": 1.709, "share_of_its_oxygens_on_Si": 0.18, "share_of_its_oxygens_on_Hf": 0.38}}, "strongest_Bragg_peak_of_the_outermost": {"Hf": 1.0, "Si": 0.6}, "fewest_bonds_to_cut_to_part_the_films": 4, "Si_O_Si_bridges": 45, "oxygens_on_one_Si": 7, "O_O_bonds": 0}, "structure_from_the_learned_potentials": {"cell_angstrom": [10.5, 10.5, 32.0], "elements": "O Si O Si O O O O O O Si O Si O O O O Si O Si O O O Si O O Si O O O O Si Si Si O O Si O Si O O O O O O O Si Si Si O Si O Si Si O Si O O O O Si O Si Si O O O O O O Si O O Hf O O O O O O O Hf O O Hf O O Hf Hf Hf Hf O O O O O Hf O O O O O Hf O Hf Hf Hf O Hf O Hf Hf O O O Hf O Hf Hf O O O O Hf O O O O O O Hf O O Hf O O Hf O O Hf Hf O O O V V O O O O O V O O O V V O V O O O O O O O V V O O O O V O O O O O O O V O V O O V", "tags": "100011000101101101011011100110011111000111001110001001111000010000000100112112122211122211122211212112212121122112112112212212222112221121122211111111111111111111111111111111111111111111", "positions_angstrom": [[0.87, 3.037, 10.413], [8.499, 0.38, 6.535], [6.005, 5.307, 8.127], [9.253, 5.872, 7.07], [2.8, 9.602, 12.185], [6.759, 4.049, 10.264], [2.183, 1.842, 8.316], [8.112, 10.235, 7.978], [0.698, 2.908, 6.395], [6.204, 8.961, 9.399], [9.8, 2.844, 7.242], [10.1, 7.89, 10.56], [0.979, 1.808, 9.413], [5.594, 0.103, 7.508], [3.587, 6.598, 10.507], [9.016, 0.798, 11.654], [1.512, 9.627, 7.984], [6.173, 8.367, 10.928], [10.091, 1.973, 8.579], [9.825, 6.52, 9.761], [4.277, 4.138, 9.71], [7.318, 10.379, 5.523], [6.868, 0.901, 9.952], [3.781, 5.088, 10.933], [6.694, 1.492, 12.537], [7.854, 5.862, 6.237], [1.434, 7.113, 6.22], [2.666, 5.272, 21.025], [2.769, 8.754, 9.873], [1.994, 0.681, 5.955], [9.397, 4.352, 7.608], [0.241, 7.888, 12.077], [10.099, 0.371, 12.795], [0.938, 4.45, 11.124], [0.67, 5.603, 9.978], [4.764, 8.372, 11.689], [5.011, 2.874, 6.32], [5.503, 6.865, 6.02], [4.252, 7.87, 6.027], [6.702, 6.828, 10.909], [1.79, 7.43, 12.057], [1.23, 0.516, 10.331], [9.069, 6.907, 8.333], [4.816, 9.271, 5.312], [7.148, 9.428, 11.728], [3.468, 1.683, 11.674], [7.348, 5.356, 11.079], [2.5, 8.381, 8.376], [2.096, 2.129, 6.711], [8.59, 2.023, 6.512], [3.167, 8.073, 11.299], [5.71, 4.23, 5.739], [5.738, 3.947, 9.003], [9.33, 5.359, 13.142], [8.795, 5.486, 10.412], [7.423, 0.512, 11.455], [9.805, 6.884, 12.955], [1.685, 7.072, 7.84], [0.053, 6.23, 6.102], [9.991, 10.393, 6.229], [1.025, 9.971, 6.454], [3.307, 5.265, 14.272], [6.66, 10.376, 8.69], [6.28, 5.552, 6.526], [3.852, 8.416, 7.494], [5.303, 1.534, 5.438], [3.381, 3.003, 6.286], [5.571, 2.79, 7.864], [1.128, 8.597, 5.626], [10.428, 4.434, 12.407], [5.718, 0.02, 5.885], [2.946, 6.941, 5.535], [5.231, 6.321, 17.744], [2.817, 6.661, 22.545], [6.319, 9.178, 24.869], [6.804, 9.33, 16.532], [4.596, 0.066, 22.992], [6.317, 3.932, 24.87], [6.6, 8.408, 21.604], [8.07, 3.606, 26.681], [8.069, 8.857, 26.682], [4.567, 5.046, 25.163], [10.432, 3.112, 20.975], [1.033, 5.196, 22.976], [4.42, 4.071, 21.3], [9.818, 9.18, 24.865], [1.076, 1.163, 26.628], [8.068, 10.294, 25.155], [5.883, 7.497, 16.228], [9.863, 6.536, 22.545], [8.118, 9.685, 21.05], [9.821, 1.205, 24.674], [4.57, 1.163, 26.628], [2.815, 3.933, 24.87], [8.976, 0.575, 17.062], [8.014, 5.802, 22.902], [4.569, 10.293, 25.156], [4.03, 0.592, 17.785], [1.066, 3.603, 26.688], [9.25, 5.106, 14.776], [4.53, 5.261, 23.04], [6.318, 6.456, 24.679], [2.818, 7.709, 26.26], [8.104, 2.639, 22.773], [2.817, 2.456, 26.255], [6.373, 1.615, 22.601], [9.818, 2.459, 26.256], [6.202, 0.37, 20.91], [2.9, 1.332, 22.583], [1.064, 8.856, 26.682], [1.068, 5.044, 25.163], [1.035, 9.304, 21.429], [2.687, 2.823, 21.084], [2.82, 1.21, 24.668], [1.149, 2.616, 22.995], [4.615, 9.279, 21.317], [4.564, 3.604, 26.684], [9.742, 1.607, 22.534], [3.892, 6.536, 19.374], [9.821, 3.928, 24.869], [8.061, 1.166, 26.626], [2.893, 7.861, 20.834], [1.074, 6.416, 26.632], [1.067, 10.296, 25.155], [8.08, 0.118, 22.922], [2.823, 6.459, 24.676], [2.816, 9.184, 24.873], [9.818, 6.455, 24.678], [8.07, 6.415, 26.634], [2.319, 6.651, 18.15], [6.177, 6.682, 22.538], [6.316, 1.206, 24.67], [4.569, 8.853, 26.682], [6.319, 7.707, 26.26], [9.428, 8.253, 21.662], [7.087, 4.886, 16.556], [9.818, 7.712, 26.258], [4.457, 7.882, 22.824], [1.128, 7.774, 22.755], [6.316, 2.458, 26.253], [8.07, 5.045, 25.161], [4.568, 6.413, 26.638], [4.536, 2.596, 22.801], [5.319, 6.02, 20.847], [7.599, 10.244, 17.671], [4.808, 5.126, 13.847], [8.024, 7.2, 16.16], [4.807, 3.519, 16.798], [5.32, 3.48, 14.236], [10.356, 2.575, 15.772], [9.331, 0.497, 14.239], [3.758, 9.546, 17.843], [6.079, 2.94, 20.926], [1.981, 9.443, 18.069], [9.57, 5.482, 17.775], [2.254, 0.655, 11.799], [9.153, 1.583, 15.564], [4.607, 8.674, 19.224], [5.586, 4.408, 17.806], [8.338, 1.633, 20.084], [10.245, 5.637, 20.736], [6.913, 3.463, 18.609], [6.457, 0.913, 18.236], [8.022, 9.354, 19.041], [4.252, 8.669, 16.434], [7.786, 5.053, 12.641], [6.86, 2.022, 19.572], [9.503, 6.334, 19.315], [4.38, 4.439, 19.181], [0.503, 7.788, 16.391], [5.627, 6.55, 14.578], [7.979, 6.626, 19.646], [1.161, 7.908, 17.823], [10.486, 9.331, 12.687], [2.814, 10.406, 21.107], [10.049, 0.143, 21.066], [7.699, 2.456, 15.159], [1.137, 0.026, 23.035], [5.517, 0.845, 14.895], [4.954, 5.086, 12.105], [6.261, 2.018, 14.158], [2.45, 4.546, 11.645], [8.548, 5.635, 16.275], [10.452, 7.877, 19.158], [0.945, 1.25, 12.906], [1.255, 3.794, 21.659]]}, "structure_after_r2SCAN": {"cell_angstrom": [10.5, 10.5, 32.0], "elements": "O Si O Si O O O O O O Si O Si O O O O Si O Si O O O Si O O Si O O O O Si Si Si O O Si O Si O O O O O O O Si Si Si O Si O Si Si O Si O O O O Si O Si Si O O O O O O Si O O Hf O O O O O O O Hf O O Hf O O Hf Hf Hf Hf O O O O O Hf O O O O O Hf O Hf Hf Hf O Hf O Hf Hf O O O Hf O Hf Hf O O O O Hf O O O O O O Hf O O Hf O O Hf O O Hf Hf O O O V V O O O O O V O O O V V O V O O O O O O O V V O O O O V O O O O O O O V O V O O V", "tags": "100011000101101101011011100110011111000111001110001001111000010000000100112112122211122211122211212112212121122112112112212212222112221121122211111111111111111111111111111111111111111111", "positions_angstrom": [[0.902, 3.044, 10.385], [8.499, 0.38, 6.535], [6.005, 5.307, 8.127], [9.253, 5.872, 7.07], [2.771, 9.594, 12.222], [6.766, 4.0, 10.26], [2.183, 1.842, 8.316], [8.112, 10.235, 7.978], [0.698, 2.908, 6.395], [6.197, 8.941, 9.381], [9.8, 2.844, 7.242], [10.024, 7.859, 10.655], [0.981, 1.804, 9.398], [5.594, 0.103, 7.508], [3.586, 6.571, 10.626], [8.908, 0.782, 11.82], [1.512, 9.627, 7.984], [6.144, 8.304, 10.884], [10.091, 1.973, 8.579], [9.814, 6.526, 9.765], [4.282, 4.145, 9.736], [7.318, 10.379, 5.523], [6.855, 0.852, 10.004], [3.771, 5.045, 10.982], [6.482, 1.197, 12.626], [7.854, 5.862, 6.237], [1.434, 7.113, 6.22], [2.769, 4.421, 21.182], [2.715, 8.694, 9.9], [1.994, 0.681, 5.955], [9.397, 4.352, 7.608], [0.179, 7.841, 12.161], [10.016, 0.323, 12.911], [0.935, 4.445, 11.112], [0.667, 5.625, 10.002], [4.742, 8.4, 11.671], [5.011, 2.874, 6.32], [5.503, 6.865, 6.02], [4.252, 7.87, 6.027], [6.619, 6.748, 10.9], [1.742, 7.439, 12.119], [1.219, 0.531, 10.367], [9.069, 6.907, 8.333], [4.816, 9.271, 5.312], [7.179, 9.293, 11.71], [3.411, 1.661, 11.76], [7.349, 5.313, 11.056], [2.5, 8.381, 8.376], [2.096, 2.129, 6.711], [8.59, 2.023, 6.512], [3.129, 8.06, 11.333], [5.71, 4.23, 5.739], [5.738, 3.947, 9.003], [9.307, 5.262, 13.15], [8.786, 5.48, 10.395], [7.359, 0.391, 11.491], [9.795, 6.797, 13.068], [1.685, 7.072, 7.84], [0.053, 6.23, 6.102], [9.991, 10.393, 6.229], [1.025, 9.971, 6.454], [3.338, 5.233, 14.386], [6.66, 10.376, 8.69], [6.28, 5.552, 6.526], [3.852, 8.416, 7.494], [5.303, 1.534, 5.438], [3.381, 3.003, 6.286], [5.571, 2.79, 7.864], [1.128, 8.597, 5.626], [10.407, 4.38, 12.379], [5.718, 0.02, 5.885], [2.946, 6.941, 5.535], [5.305, 5.469, 17.953], [2.884, 5.796, 22.723], [6.381, 8.326, 25.045], [7.031, 8.539, 16.642], [4.648, -0.792, 23.191], [6.379, 3.08, 25.046], [6.723, 7.488, 21.78], [8.132, 2.753, 26.857], [8.131, 8.005, 26.858], [4.629, 4.194, 25.34], [10.457, 2.196, 21.14], [1.116, 4.33, 23.158], [4.472, 3.19, 21.455], [9.88, 8.328, 25.042], [1.138, 0.311, 26.805], [8.13, 9.442, 25.332], [6.19, 6.62, 16.505], [9.951, 5.66, 22.689], [8.198, 8.797, 21.191], [9.883, 0.353, 24.851], [4.632, 0.311, 26.804], [2.878, 3.081, 25.047], [8.909, 0.052, 17.179], [8.101, 4.941, 23.087], [4.632, 9.441, 25.333], [3.983, -0.307, 18.094], [1.128, 2.751, 26.865], [9.21, 4.825, 14.749], [4.595, 4.383, 23.215], [6.38, 5.604, 24.855], [2.88, 6.857, 26.436], [8.137, 1.75, 22.926], [2.88, 1.604, 26.432], [6.442, 0.714, 22.753], [9.881, 1.607, 26.433], [6.268, -0.599, 21.135], [2.942, 0.5, 22.758], [1.126, 8.004, 26.859], [1.13, 4.192, 25.339], [1.111, 8.426, 21.657], [2.714, 1.976, 21.259], [2.883, 0.358, 24.845], [1.176, 1.771, 23.167], [4.701, 8.428, 21.517], [4.626, 2.751, 26.86], [9.798, 0.736, 22.7], [3.963, 5.656, 19.568], [9.884, 3.076, 25.046], [8.123, 0.314, 26.802], [2.882, 7.006, 21.042], [1.136, 5.564, 26.809], [1.129, 9.444, 25.332], [8.159, -0.773, 23.088], [2.885, 5.607, 24.852], [2.879, 8.332, 25.05], [9.88, 5.603, 24.855], [8.132, 5.563, 26.81], [2.394, 5.551, 18.36], [6.256, 5.794, 22.703], [6.379, 0.354, 24.846], [4.632, 8.001, 26.858], [6.381, 6.855, 26.437], [9.57, 7.352, 21.724], [7.07, 4.136, 16.587], [9.881, 6.86, 26.434], [4.539, 7.008, 22.989], [1.185, 6.909, 23.001], [6.378, 1.606, 26.43], [8.132, 4.193, 25.337], [4.631, 5.561, 26.814], [4.609, 1.722, 22.947], [5.378, 5.137, 21.031], [7.708, 9.483, 17.822], [4.785, 4.842, 13.898], [8.276, 6.293, 16.758], [4.819, 2.757, 16.914], [5.066, 3.128, 14.271], [9.292, 2.607, 16.103], [9.282, 0.484, 14.394], [3.839, 8.62, 18.016], [6.108, 2.003, 21.027], [2.083, 8.332, 18.046], [9.658, 4.434, 17.975], [2.194, 0.639, 11.858], [8.617, 1.194, 15.778], [4.635, 7.764, 19.452], [5.659, 3.593, 17.926], [8.37, 0.758, 20.239], [10.433, 4.708, 20.94], [7.048, 2.617, 18.668], [6.441, 0.014, 18.443], [8.184, 8.554, 19.159], [4.556, 7.842, 16.674], [7.776, 5.002, 12.618], [6.936, 1.221, 19.66], [9.595, 5.314, 19.468], [4.524, 3.539, 19.35], [0.703, 6.584, 16.419], [5.904, 5.97, 14.744], [8.076, 5.581, 19.868], [1.267, 6.781, 17.863], [10.377, 9.272, 12.828], [2.892, 9.556, 21.31], [10.121, -0.734, 21.256], [6.929, 1.365, 15.486], [1.201, -0.824, 23.226], [4.553, 0.407, 14.478], [4.926, 4.939, 12.176], [5.658, 1.485, 14.138], [2.43, 4.528, 11.691], [8.677, 4.688, 16.421], [10.454, 6.832, 19.089], [0.861, 1.199, 12.972], [1.263, 2.952, 21.787]]}, "notes_on_the_results": {"note": "This is one small cell. Its step scatters from cell to cell by 0.6 to 1.2 V, depending on the layer, so only the mean of many is a prediction. A state's shares are as the DFT code divides it among the atoms, and another division would give other shares. In 27 of the 111 cells in the mean, cutting 3 bonds or fewer would part the two films. The other 84 have a mean shift of −0.61 ± 0.08 V."}, "run_times": ["melt and quench of 2 cells with the learned potential PET-MAD, 64 runs (186 atoms): 2,496 to 8,073 s each on 4 vCPUs (AMD EPYC, Intel Xeon).", "r²SCAN relaxation, 127 runs (186 atoms): 136 to 1,476 s each on 16 vCPUs (AMD EPYC, Intel Xeon).", "HSE06 single point, 4 runs (186 atoms): 783 to 1,793 s each on 16 vCPUs (AMD EPYC, Intel Xeon)."]}